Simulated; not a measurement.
{"material": "amorphous SiO₂/largely crystalline HfO₂ with an oxide layer of 50% Al and 50% Ce, at 10.9×10¹⁴ cations/cm²", "family": "thinner and thicker dipole layers between amorphous silica and largely crystalline hafnia", "design": {"dopant": "Al", "codopant": "Ce", "share": 50, "cations": 12}, "added_cations_1e14_per_cm2": {"Al": 5.44, "Ce": 5.44}, "method": "Learned potentials made this structure. NEP89 quenched the two films, and PET-MAD relaxed them, and then, with every mass set to 25 u, melted the middle of the stack at 5000 K, held it at 3200 K for 4.5 ps, cooled it to 1400 K in 9 ps and then to 100 K, and relaxed it. r²SCAN at 500 eV (PAW, Γ point, dipole correction) then relaxed it for up to 12 steps, towards 0.12 eV/Å. Atoms tagged 0 stayed where the potentials put them, and those tagged 2 moved as one body. The undoped stacks' and crystalline oxides' values were calculated beforehand in the DFT code, with the same PAW files. A threshold shift is the vacuum step of a blank, which is the same stack with a layer of HfO₂, less this stack's. The blank's layer has as many cations as this one. What HSE06 adds to the blank is taken from a blank with eight. No cell was tested for whether bonds still join the silica to the hafnia.", "check_against_measurements": "At this dose the method failed its check. With La, Al and Y, mean shifts from the blank were 0.37 V off, where predicting no shift gives 0.29, though the three came out in the measured order. From the stack with no layer, which wasn't the check's zero, they were 0.20 V off. The measured values were interpolated or scaled from other doses, and the other elements and quantities are unchecked at this one. Measured with Al alone, in other stacks: +40 mV for each 10¹⁴/cm² (Suarez-Segovia et al., IEEE Electron Device Letters), and +0.12 V for 0.56 nm of its oxide (Zheng et al., IEEE Transactions on Electron Devices, 2022). No measured shift was compared for Ce.", "limits": "There is no silicon channel, gate metal or fixed charge, and the layer was put at the interface by hand. The potentials have no explicit long-range electrostatics. PET-MAD's energies favour large dipoles more than r²SCAN's do, so it probably exaggerates differences between layers. The slab's free faces can set its gap. The melt's height is fixed by an assumed volume for each oxide, which the added thickness mostly repeats.", "note": "This is one small glass. Its step scatters from glass to glass by 0.6 to 1.2 V, depending on the layer, so only the mean of many is a prediction. A state's shares are as the DFT code divides it among the atoms, and another division would give other shares.", "zero_of_the_shifts": "The blank only adds HfO₂ to HfO₂, which should shift nothing, yet its vacuum step lies 0.41 ± 0.05 V from that of the stack with no layer, for an unknown cause. So the zero of these shifts is unsure by about that much, and those from the blank were mostly more negative than the measured ones.", "threshold_shift_of_all_cells_V": {"mean": -0.475, "standard_error": 0.065, "cells": 122, "mean_from_the_stack_with_no_layer": -0.058}, "r2SCAN": {"vacuum_step_hafnia_less_silica_eV": -1.443, "slab_gap_eV": 1.619, "highest_filled_state_shares": {"O": 0.91, "Si": 0.0, "Hf": 0.04, "Al": 0.01, "Ce": 0.04}, "lowest_empty_state_shares": {"O": 0.03, "Si": 0.0, "Hf": 0.0, "Al": 0.0, "Ce": 0.97}, "threshold_shift_V": -0.644, "largest_force_left_eV_per_angstrom": 0.057, "dopants": {"Al": {"effective_coordination_number": 4.38, "oxygen_bond_angstrom": 1.797, "share_of_its_oxygens_on_Si": 0.23, "share_of_its_oxygens_on_Hf": 0.64}, "Ce": {"effective_coordination_number": 4.98, "oxygen_bond_angstrom": 2.238, "share_of_its_oxygens_on_Si": 0.31, "share_of_its_oxygens_on_Hf": 0.55}}, "Si_O_Si_bridges": 41, "oxygens_on_one_Si": 14, "O_O_bonds": 0}, "structure_from_the_learned_potentials": {"cell_angstrom": [10.5, 10.5, 30.0], "elements": "O O Si O Si O O O O O Si Si O O O O O O O Si O O Si O O O O O Si O O O O Si O Si O Si O O Si O O O Si O O O Si O Si Si Si Si Si O O O O O O O O O Si Si Si Si O Si O Si O O O Hf O O O O O O O Hf Hf O O O O O Hf Hf O O O O O O Hf Hf O O Hf O Hf O O Hf Hf O Hf Hf O O Hf O Hf O O Hf O O O O O O Hf O Hf O O Hf O O O Hf O Hf Hf O O Hf Hf O Al O O Ce O O Ce O O O O O Al Ce O O O Al O O Ce O Al O O O Ce O Ce Al Al O O", "tags": "111011001000011111000100110010101011101010011011010000000011000001111111212212121112222111212211112111111221122112221222212122221122111211222112111111111111111111111111111111111", "positions_angstrom": [[2.115, 3.518, 11.828], [10.195, 4.671, 9.329], [1.22, 0.685, 9.063], [2.556, 7.418, 8.536], [2.599, 2.028, 11.433], [6.693, 1.698, 12.279], [2.048, 0.667, 7.709], [3.734, 3.728, 5.776], [10.271, 1.347, 8.798], [0.396, 8.59, 7.492], [4.088, 7.032, 8.186], [5.14, 9.681, 6.657], [4.251, 5.845, 7.098], [4.692, 3.23, 13.506], [1.955, 7.151, 16.746], [8.644, 6.152, 10.92], [0.17, 7.31, 9.685], [0.737, 5.656, 11.545], [7.866, 5.01, 7.387], [4.957, 4.532, 6.46], [5.914, 10.472, 7.858], [8.185, 0.033, 9.192], [1.022, 4.642, 8.349], [4.654, 8.32, 7.396], [0.564, 0.17, 21.2], [6.427, 9.025, 10.104], [7.579, 8.41, 7.687], [7.849, 2.363, 8.126], [7.983, 2.711, 12.125], [9.134, 9.117, 5.615], [8.904, 2.861, 13.421], [1.551, 3.405, 7.438], [6.968, 4.499, 9.676], [1.189, 8.236, 8.84], [4.738, 0.525, 13.164], [10.143, 5.955, 10.38], [4.265, 8.302, 11.72], [7.139, 3.821, 8.206], [3.447, 5.787, 11.605], [9.204, 5.132, 5.244], [2.15, 4.954, 11.122], [6.347, 9.361, 5.581], [3.873, 10.435, 5.984], [2.201, 4.888, 9.465], [5.095, 1.997, 12.594], [7.524, 7.031, 5.5], [7.311, 4.198, 12.123], [1.971, 1.715, 10.002], [2.306, 0.413, 6.126], [4.223, 2.108, 11.226], [7.704, 5.474, 5.838], [7.001, 9.549, 8.682], [0.225, 5.644, 5.631], [2.143, 3.384, 5.896], [7.676, 8.526, 6.062], [5.615, 3.677, 7.677], [6.231, 4.824, 5.432], [2.024, 1.841, 5.392], [4.812, 6.679, 9.541], [8.672, 2.226, 10.723], [0.423, 7.21, 5.175], [0.58, 5.734, 7.225], [1.295, 9.807, 5.46], [1.266, 4.502, 5.067], [0.193, 8.676, 5.9], [4.592, 6.837, 11.139], [7.23, 5.356, 11.017], [8.736, 1.529, 9.241], [6.114, 6.399, 11.612], [9.741, 10.134, 17.768], [1.927, 5.218, 15.09], [1.752, 6.824, 15.147], [9.276, 6.754, 23.099], [5.646, 5.24, 19.437], [7.526, 9.507, 24.872], [5.779, 8.218, 24.492], [8.461, 5.854, 14.745], [2.28, 4.235, 22.909], [4.111, 8.076, 21.096], [4.03, 1.824, 24.931], [8.894, 10.202, 19.226], [4.062, 2.836, 21.184], [7.516, 5.284, 21.222], [9.282, 2.976, 24.497], [0.528, 0.391, 23.398], [5.784, 4.226, 22.912], [0.532, 1.825, 24.926], [2.6, 7.909, 19.103], [0.553, 8.047, 20.833], [5.363, 2.664, 19.042], [9.277, 8.219, 24.491], [7.445, 6.314, 19.298], [4.023, 9.509, 24.867], [7.527, 7.067, 24.919], [4.045, 0.092, 21.177], [4.346, 8.314, 16.715], [3.922, 5.427, 21.284], [5.826, 7.835, 19.115], [7.528, 5.636, 23.392], [10.031, 3.139, 17.77], [6.12, 0.143, 19.361], [2.154, 10.408, 19.248], [5.885, 9.178, 20.803], [7.483, 2.652, 20.852], [9.199, 8.972, 20.831], [4.025, 7.069, 24.918], [4.028, 4.264, 24.864], [2.422, 4.06, 20.757], [2.27, 9.149, 20.824], [0.523, 9.51, 24.863], [4.026, 5.638, 23.392], [2.563, 9.259, 17.342], [8.093, 2.108, 18.376], [7.532, 1.822, 24.933], [4.028, 0.391, 23.404], [0.53, 4.265, 24.86], [3.986, 1.258, 19.509], [5.782, 9.477, 22.914], [2.278, 6.757, 23.094], [5.782, 2.973, 24.499], [2.281, 1.505, 23.11], [8.924, 4.788, 19.1], [5.778, 6.751, 23.102], [0.566, 5.03, 21.124], [2.275, 9.481, 22.908], [9.28, 4.23, 22.909], [2.281, 2.976, 24.495], [5.781, 1.502, 23.117], [5.776, 3.797, 20.825], [8.694, 9.881, 16.576], [9.278, 1.505, 23.113], [7.529, 0.388, 23.405], [10.243, 2.559, 19.952], [7.046, 7.817, 15.902], [2.728, 5.183, 18.991], [2.277, 8.221, 24.488], [0.075, 1.023, 17.973], [2.378, 4.467, 16.893], [0.527, 5.64, 23.387], [7.532, 4.263, 24.867], [9.272, 9.48, 22.912], [9.17, 3.935, 20.857], [4.169, 6.657, 19.642], [0.528, 7.069, 24.914], [6.953, 6.009, 15.718], [9.079, 7.545, 19.151], [6.258, 1.153, 16.364], [6.27, 9.365, 12.254], [0.423, 5.069, 17.611], [7.082, 5.556, 17.402], [6.594, 3.142, 17.252], [7.63, 0.042, 21.326], [0.408, 8.988, 17.721], [4.283, 3.898, 16.387], [6.723, 4.042, 15.134], [2.135, 0.885, 12.475], [7.647, 1.102, 19.818], [0.558, 6.733, 18.817], [7.486, 7.958, 21.046], [8.91, 3.374, 16.218], [0.445, 7.564, 14.549], [4.982, 4.275, 14.818], [3.017, 7.492, 14.346], [8.088, 8.986, 13.171], [6.074, 9.796, 17.059], [2.286, 9.963, 15.481], [0.86, 1.171, 19.672], [5.25, 8.895, 14.164], [1.306, 9.652, 9.646], [2.23, 2.375, 19.606], [2.974, 9.734, 13.564], [1.359, 2.887, 16.919], [8.937, 8.18, 14.909], [8.475, 4.04, 14.659], [4.623, 7.598, 15.122], [5.301, 6.023, 14.928], [4.063, 0.147, 17.76]]}, "structure_after_r2SCAN": {"cell_angstrom": [10.5, 10.5, 30.0], "elements": "O O Si O Si O O O O O Si Si O O O O O O O Si O O Si O O O O O Si O O O O Si O Si O Si O O Si O O O Si O O O Si O Si Si Si Si Si O O O O O O O O O Si Si Si Si O Si O Si O O O Hf O O O O O O O Hf Hf O O O O O Hf Hf O O O O O O Hf Hf O O Hf O Hf O O Hf Hf O Hf Hf O O Hf O Hf O O Hf O O O O O O Hf O Hf O O Hf O O O Hf O Hf Hf O O Hf Hf O Al O O Ce O O Ce O O O O O Al Ce O O O Al O O Ce O Al O O O Ce O Ce Al Al O O", "tags": "111011001000011111000100110010101011101010011011010000000011000001111111212212121112222111212211112111111221122112221222212122221122111211222112111111111111111111111111111111111", "positions_angstrom": [[2.327, 3.324, 11.858], [10.201, 4.644, 9.317], [1.245, 0.654, 9.076], [2.556, 7.418, 8.536], [2.772, 1.784, 11.531], [6.964, 1.418, 12.092], [2.048, 0.667, 7.709], [3.734, 3.728, 5.776], [10.316, 1.298, 8.687], [0.396, 8.59, 7.492], [4.088, 7.032, 8.186], [5.14, 9.681, 6.657], [4.251, 5.845, 7.098], [5.062, 2.7, 13.55], [2.673, 6.192, 16.698], [8.729, 6.044, 10.996], [0.24, 7.26, 9.746], [0.812, 5.463, 11.557], [7.866, 5.01, 7.387], [4.957, 4.532, 6.46], [5.914, 10.472, 7.858], [8.191, 0.027, 9.182], [1.022, 4.642, 8.349], [4.654, 8.32, 7.396], [1.303, -0.953, 21.128], [6.508, 8.921, 10.09], [7.579, 8.41, 7.687], [7.849, 2.363, 8.126], [8.205, 2.493, 12.039], [9.134, 9.117, 5.615], [9.243, 2.413, 13.24], [1.551, 3.405, 7.438], [7.016, 4.418, 9.708], [1.189, 8.236, 8.84], [5.149, 0.046, 13.023], [10.225, 5.88, 10.41], [4.426, 8.091, 11.799], [7.139, 3.821, 8.206], [3.525, 5.611, 11.563], [9.204, 5.132, 5.244], [2.229, 4.751, 11.123], [6.347, 9.361, 5.581], [3.873, 10.435, 5.984], [2.216, 4.791, 9.469], [5.374, 1.568, 12.492], [7.524, 7.031, 5.5], [7.535, 3.983, 12.157], [1.979, 1.552, 10.152], [2.306, 0.413, 6.126], [4.391, 1.797, 11.22], [7.704, 5.474, 5.838], [7.001, 9.549, 8.682], [0.225, 5.644, 5.631], [2.143, 3.384, 5.896], [7.676, 8.526, 6.062], [5.615, 3.677, 7.677], [6.231, 4.824, 5.432], [2.024, 1.841, 5.392], [4.84, 6.644, 9.53], [8.873, 2.221, 10.598], [0.423, 7.21, 5.175], [0.58, 5.734, 7.225], [1.295, 9.807, 5.46], [1.266, 4.502, 5.067], [0.193, 8.676, 5.9], [4.679, 6.646, 11.135], [7.361, 5.165, 11.081], [8.794, 1.504, 9.151], [6.199, 6.191, 11.627], [10.502, 9.103, 17.697], [2.578, 4.378, 14.978], [2.415, 5.991, 15.079], [10.048, 5.551, 23.044], [6.433, 4.088, 19.322], [8.298, 8.304, 24.817], [6.551, 7.015, 24.437], [9.068, 5.138, 14.744], [3.052, 3.031, 22.854], [4.861, 6.901, 21.084], [4.802, 0.621, 24.876], [9.628, 9.115, 19.126], [4.821, 1.687, 21.108], [8.26, 4.147, 21.193], [10.054, 1.772, 24.442], [1.3, -0.813, 23.343], [6.556, 3.023, 22.857], [1.304, 0.621, 24.87], [3.429, 6.88, 19.031], [1.346, 6.944, 20.772], [6.138, 1.567, 18.978], [10.049, 7.016, 24.436], [8.188, 5.288, 19.302], [4.795, 8.305, 24.811], [8.299, 5.863, 24.864], [4.814, -1.07, 21.131], [5.041, 7.51, 16.657], [4.729, 4.248, 21.209], [6.55, 6.699, 19.126], [8.3, 4.432, 23.337], [10.701, 2.065, 17.664], [6.817, -0.958, 19.29], [2.939, 9.353, 19.233], [6.633, 8.049, 20.738], [8.23, 1.505, 20.758], [9.97, 7.879, 20.758], [4.797, 5.865, 24.863], [4.8, 3.06, 24.809], [3.161, 2.965, 20.687], [3.07, 8.029, 20.777], [1.296, 8.306, 24.808], [4.798, 4.434, 23.337], [3.288, 8.347, 17.325], [8.769, 0.957, 18.196], [8.304, 0.619, 24.878], [4.801, -0.813, 23.349], [1.302, 3.062, 24.805], [4.742, 0.205, 19.515], [6.554, 8.274, 22.859], [3.051, 5.554, 23.039], [6.554, 1.769, 24.444], [3.053, 0.301, 23.055], [9.458, 3.56, 18.984], [6.55, 5.548, 23.047], [1.307, 3.864, 21.063], [3.048, 8.277, 22.853], [10.052, 3.026, 22.854], [3.053, 1.773, 24.44], [6.553, 0.298, 23.062], [6.536, 2.681, 20.761], [9.523, 8.928, 16.438], [10.051, 0.302, 23.058], [8.302, -0.816, 23.35], [10.925, 1.428, 19.85], [7.622, 7.141, 15.726], [3.434, 4.13, 18.938], [3.049, 7.017, 24.433], [0.872, -0.035, 17.894], [2.968, 3.536, 16.766], [1.299, 4.436, 23.332], [8.305, 3.06, 24.812], [10.044, 8.277, 22.857], [9.897, 2.815, 20.773], [4.928, 5.53, 19.589], [1.3, 5.866, 24.859], [7.544, 5.328, 15.705], [9.872, 6.433, 19.133], [6.874, 0.467, 16.166], [6.689, 8.954, 12.258], [1.09, 4.013, 17.66], [7.824, 4.849, 17.346], [7.316, 2.361, 17.286], [8.39, -1.1, 21.237], [1.148, 7.946, 17.746], [4.943, 3.166, 16.455], [7.315, 3.342, 15.177], [2.502, 0.614, 12.622], [8.373, -0.01, 19.7], [1.372, 5.761, 18.743], [8.261, 6.836, 20.983], [9.558, 2.518, 16.143], [1.041, 6.706, 14.59], [5.582, 3.602, 14.884], [3.598, 6.793, 14.29], [8.516, 8.395, 13.093], [6.719, 9.111, 16.853], [2.851, 9.167, 15.53], [1.598, 0.086, 19.622], [5.716, 8.399, 14.176], [1.297, 9.624, 9.654], [2.944, 1.305, 19.559], [3.399, 9.283, 13.57], [1.994, 1.914, 16.701], [9.524, 7.4, 14.703], [9.049, 3.34, 14.689], [5.21, 6.937, 14.999], [5.902, 5.346, 14.91], [4.739, -0.669, 17.636]]}, "run_times": ["melt and quench of 2 cells with the learned potential PET-MAD, 64 runs (177 atoms): 2,208 to 4,843 s each on 4 vCPUs (AMD EPYC, Intel Xeon).", "r²SCAN relaxation, 127 runs (177 atoms): 506 to 12,526 s each on 16 vCPUs (AMD EPYC, Intel Xeon).", "HSE06 single point, 4 runs (177 atoms): 598 to 713 s each on 16 vCPUs (AMD EPYC).", "r²SCAN relaxation, with no result as it passed its time limit: 21,604 s on 16 vCPUs (AMD EPYC)."]}